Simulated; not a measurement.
{"formula": "Ca2PdCuAl4", "space_group": "Amm2", "property": "relaxed structure and formation energy", "method": {"name": "r²SCAN", "program": "dft", "known_error": "On alloys and other crystals with few anions or none in our tests, it missed measured formation enthalpies by 0.05 eV per atom and volumes by 1.5% on average. Its competing phases and elements may have used any of our builds. Put on one zero, their energies agreed within 0.13 meV per atom in nine of ten, but about one magnetic run in fifty ended in another state."}, "notes": ["A learned potential took the relaxation's first steps, and DFT finished it. No distortion of lower symmetry was looked for, except any that an order of spins or orbitals brings, so the crystal may be unstable against one.", "The hull is built from a list of measured and predicted phases of these elements, in the same method. Most of those were relaxed by a learned potential and then loosely by DFT, which in a few left the potential's cell as it was.", "In our tests the cohesive energies of 22 transition metals missed by 0.4 eV per atom on average, and a compound carries its elements' errors in proportion.", "The states at the Fermi level are averaged over about 0.1 eV.", "A label such as Ca1 counts that element's sites, in the structure's order.", "Our list of phases has no other structure of this formula, so none was compared."], "structure": {"cell": {"a": 7.169, "b": 4.155, "c": 10.491}, "sites": [["Ca", "2a", 0, 0, 0], ["Ca", "2b", 0.5, 0, 0.1116], ["Pd", "2a", 0, 0, 0.2758], ["Cu", "2b", 0.5, 0, 0.8348], ["Al", "4c", 0.1966, 0, 0.7196], ["Al", "4c", 0.3117, 0, 0.3937]], "relaxed_in": "r²SCAN", "before_relaxation": {"source": "a calculated one from the Open Quantum Materials Database", "space_group": "Amm2", "cell": {"a": 7.188, "b": 4.2, "c": 10.354}, "sites": [["Ca", "2a", 0, 0, 0], ["Ca", "2b", 0.5, 0, 0.1178], ["Pd", "2a", 0, 0, 0.2782], ["Cu", "2b", 0.5, 0, 0.8386], ["Al", "4c", 0.1968, 0, 0.7166], ["Al", "4c", 0.3102, 0, 0.4028]]}}, "values": {"formation_energy_eV_per_atom": -0.534, "energy_above_hull_meV_per_atom": 0, "cohesive_energy_eV_per_atom": 3.85, "band_gap_eV": 0.0, "states_at_fermi_level_per_eV_per_atom": 0.37, "unenhanced_sommerfeld_coefficient_mJ_per_K2_per_mol_of_atoms": 0.88, "density_g_per_cm3": 3.8, "volume_Å3_per_atom": 19.54, "magnetic_order": "none", "dimensions_of_bonding": 3, "is_polar": true, "nearest_neighbours_Å": {"Cu–Al": 2.49, "Pd–Al": 2.55, "Ca–Pd": 2.89, "Ca–Cu": 2.9}, "neighbours": {"Ca1": "3 Pd (1 at 2.89 and 2 at 3.14 Å), 10 Al (4 at 3.25, 2 at 3.26 and 4 at 3.41 Å) and 2 Ca at 3.77 Å", "Ca2": "3 Cu (1 at 2.90 and 2 at 3.13 Å), 10 Al (4 at 3.21, 2 at 3.25 and 4 at 3.37 Å) and 2 Ca at 3.77 Å", "Pd": "6 Al (2 at 2.55 and 4 at 2.58 Å) and 3 Ca (1 at 2.89 and 2 at 3.14 Å)", "Cu": "6 Al (2 at 2.49 and 4 at 2.55 Å) and 3 Ca (1 at 2.90 and 2 at 3.13 Å)", "Al1": "1 Cu at 2.49 Å, 2 Pd at 2.58 Å, 3 Al (1 at 2.82 and 2 at 2.89 Å) and 5 Ca (2 at 3.21, 1 at 3.26 and 2 at 3.41 Å)", "Al2": "2 Cu at 2.55 Å, 1 Pd at 2.55 Å, 3 Al (1 at 2.70 and 2 at 2.89 Å) and 5 Ca (3 at 3.25 and 2 at 3.37 Å)"}, "lowest_mixture_of_other_formulas": [{"formula": "CaCu2Al3", "space_group": "P6/mmm", "share_of_atoms": 0.375, "formation_energy_eV_per_atom": -0.358, "structure_is_from": "Alexandria"}, {"formula": "Ca2PdAl3", "space_group": "P6_3/mmc", "share_of_atoms": 0.375, "formation_energy_eV_per_atom": -0.598, "structure_is_from": "Alexandria"}, {"formula": "CaPdAl2", "space_group": "Cmcm", "share_of_atoms": 0.25, "formation_energy_eV_per_atom": -0.702, "structure_is_by_analogy": true}], "energy_above_that_mixture_meV_per_atom": 0}, "notes_on_the_results": {"notes": ["The formation energy is relative to fcc Ca, fcc Pd (ferromagnetic in r²SCAN, unlike the real metal; the moments lower that metal by about 10 meV per Pd atom), fcc Cu and fcc Al.", "No moments survive from a start with parallel spins."]}, "run_times": {"relaxation_and_ground_state": ["The learned potential PET-MAD, first guess at the structure, which DFT may not use (8 atoms): 18 s on 4 vCPUs (AMD EPYC).", "r²SCAN single point, 4 runs (8 atoms): from 11 s (240 k-points, light settings) to 25 s (576 k-points) on 4 vCPUs (AMD EPYC), summing to 76 s.", "r²SCAN relaxation, 2 runs (8 atoms, 4 steps): 8 s (240 k-points) and 16 s (576 k-points) on 16 vCPUs (AMD EPYC).", "r²SCAN single point with band energies (8 atoms, 288 k-points, bands at 244 k-points): 11 s on 16 vCPUs (AMD EPYC).", "Together these used 16 vCPU-minutes."]}}